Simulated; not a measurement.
{"formula": "Hf2Ir5Ge", "space_group": "Pbam", "property": "optical response and colour of a metal", "method": {"name": "r²SCAN", "program": "dft", "known_error": "In our tests on 21 metals, its reflectance near 633 nm missed the measured one by 4 percentage points in the median, but by 19 to 28 in copper, TiN and AuAl₂, and in an earlier test by 38 in VN."}, "notes": ["The spectrum is that of independent particles, without local fields or spin–orbit coupling. The free electrons' damping isn't calculated, but taken as 0.1 eV. The transitions between bands are smeared by 0.1 eV, and their lifetimes, which would smooth peaks and dips, are left out.", "A reflectance is a flat surface's at normal incidence, and the colour is that of its mirror reflection in daylight. They and ε are means over polarisations. The film is free-standing and has that mean ε, and the sunlight is AM1.5G. The sphere is far smaller than the wavelength, and a value for a range is a mean over photon energy. The dip is the lowest clear local minimum from 390 to 750 nm, and its place is only rough.", "The lowest plasmon is taken as the first energy at which ε₁ rises through zero with an ε₂ under 2, or under 5 if that zero is sharp. The strongest peak of energy loss can lie far higher. Over 8 eV ε₁ often grazes zero, so the plasmon can be many eV wide, and another zero could have counted. Its energy hasn't been tested against measurement."], "structure": {"cell": {"a": 5.572, "b": 10.994, "c": 4.026}, "sites": [["Hf", "4g", 0.1924, 0.1382, 0], ["Ir", "2b", 0, 0, 0.5], ["Ir", "4g", 0.197, 0.3888, 0], ["Ir", "4h", 0.0523, 0.749, 0.5], ["Ge", "2d", 0, 0.5, 0.5]], "relaxed_in": "r²SCAN", "starting_structure": "a guess, made by putting other elements into another crystal's structure, and relaxing or resizing it with learned potentials"}, "values": {"unscreened_plasma_energy_of_free_electrons_eV": 2.47, "least_unscreened_plasma_energy_over_polarisations_eV": 1.87, "polarisation_of_plasmon_and_onset": "along a", "lowest_plasmon_eV": 15.53, "interband_onset_eV": null, "reflectance_percent": {"450 nm": 52, "550 nm": 52, "633 nm": 51, "650 nm": 52}, "permittivity_at_633_nm": {"ε1": 14, "ε2": 23}, "dip_in_reflectance": {"wavelength_nm": 620, "reflectance_percent": 51}, "interband_ε2": {"0.5 eV": 29, "0.75 eV": 25, "1 eV": 25, "1.25 eV": 28, "1.5 eV": 29, "2 eV": 23, "3 eV": 25, "5 eV": 15}, "colour_CIELAB": {"L*": 77, "a*": 0, "b*": -1, "C*": 1}, "sunlight_absorbed_by_an_opaque_piece_percent": 47, "daylight_through_a_10_nm_film_percent": 17, "width_of_hyperbolic_range_eV": 0.0, "absorption_of_a_small_sphere_in_water_um2_per_um3": {"400 to 700 nm": 7.6, "700 to 1350 nm": 3.0}, "mean_interband_ε2_from_800_to_2500_nm": 27}, "ground_state": {"method": "r²SCAN", "program": "dft", "energy_above_hull_meV_per_atom": 0, "magnetic_order": "none"}, "notes_on_the_results": {"notes": ["The free electrons' plasma energy is 2.47 eV (3.0 along a, 1.9 along b and 2.5 along c). The plasmon is given for light polarised along a, where the crystal conducts best. That polarisation's ε₁ first rises through zero at 0.55 eV, but with an ε₂ of 39 that is too damped to count as a plasmon. The lowest zero that is sharp, or has little loss, is the plasmon at 15.53 eV.", "Up to 8 eV, the mean ε₂ of the transitions between bands has a local peak of 30 at 1.4 eV. For light polarised along a, the ε₂ of the transitions between bands is already over 1 at 0.3 eV, the lowest energy that is looked at, so no onset is given. A clear window, in which it stays under 1 just above the plasmon, is looked for only where the plasmon lies under 5 eV.", "At 633 nm, depending on the polarisation, it reflects 51% along a, 52% along b and 50% along c, a contrast of 3 points by the unrounded values.", "The absorption of a small sphere of it in water has no strong, clear peak between 0.5 and 5 eV, but rises to 37 μm² per μm³ by 5 eV. The sphere's plasmon needs ε₁ near −3.5 and a small ε₂.", "From 3.90 eV to 4.60 eV, ε₁ is negative for one polarisation and positive for another, and that is the widest of several such stretches. But to count as hyperbolic it has to be larger in size than ε₂ in both, and no such range is 0.05 eV wide. Within that stretch it comes nearest at 4.12 eV, where ε is 4.0 + 19i along a, 2.7 + 18i along b and −5.7 + 26i along c."]}, "run_times": {"this_property": ["r²SCAN single point with independent-particle optics (16 atoms, 240 k-points, 120-point k-mesh for the optics, 297 bands, k·p interpolation between the k-points): 6.7 min on 4 vCPUs (Intel Xeon)."]}}